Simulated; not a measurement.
{"formula": "TiNi4Pt", "space_group": "F-43m", "property": "Bader charges", "method": {"name": "r²SCAN, with Bader's analysis of the density", "program": "our DFT code", "known_error": "In our tests on over 100 crystals, our DFT code's and VASP's mean charges of an element differed by 0.01 e in the median, and by about 0.3 e at most, in perchlorates, where our DFT code's match a calculation with all the electrons."}, "notes": ["A Bader charge is not an oxidation state: in a salt it's usually smaller, and in an alloy it also counts how the atoms share the space.", "Our own script averages the atoms' charges, and gives any maximum of the density on a bond between two like atoms of a non-metal or metalloid to those atoms.", "Electrons between the atoms, as in an electride, count as an atom's unless the density has a maximum there.", "The values leave out spin–orbit coupling."], "caution": "The crystal's structure or ground state is in some doubt; see the notes after the results.", "structure": {"cell": {"a": 6.596}, "sites": [["Ti", "4a", 0, 0, 0], ["Ni", "16e", 0.6245, 0.6245, 0.6245], ["Pt", "4c", 0.25, 0.25, 0.25]], "relaxed_in": "r²SCAN", "starting_structure": "a calculated one from the Alexandria database"}, "values": {"mean_charges_e": {"Ti": 1.61, "Ni": -0.18, "Pt": -0.9}, "mean_basin_volumes_Å3": {"Ti": 9.3, "Ni": 10.9, "Pt": 18.7}}, "ground_state": {"method": "r²SCAN", "program": "our DFT code", "energy_above_hull_meV_per_atom": 48, "magnetic_order": "ferromagnetic"}, "notes_on_the_results": {"notes": ["The remaining notes are on the crystal's structure and ground state.", "DFT often gives a metal weak moments that the real one lacks, so this one's may not be real."]}, "run_times": {"this_property": ["Our DFT code, r²SCAN single point with Bader charges (6 atoms, 11×11×11 k-mesh, spin-polarised): 42 s on 4 vCPUs (AMD EPYC)."]}}